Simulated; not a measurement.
{"formula": "Hf2ON2", "space_group": "P1", "property": "point defect", "of": {"defect": "interstitial Hf"}, "method": {"name": "HSE06 supercell at one k-point, with the atoms held where r²SCAN left them after a search in PBEsol, and corrected for its size", "program": "VASP 6.6.1, with our DFT code for the band gap and the permittivities, and pydefect 0.10.1 for the correction"}, "notes": ["Charges from +4 to −2 were calculated, in a supercell of 80 atoms whose images lie 10.0 Å apart. There, at one mean-value k-point, away from Γ, VASP relaxed 15 defect structures with PBEsol, and then, with r²SCAN, the best at each charge that the defect held. A relaxation stops, often at its first step in the second functional, once it is predicted to gain under 4 meV more in the first or 8 meV in the second, and that gain is counted. One that runs out of steps may have up to 50 meV left. The size correction (after Kumagai and Oba) uses a static permittivity of 23 to 25 by axis.", "VASP then ran HSE06 on seven of the defect's structures and on the perfect cell, with the atoms held. Those are the states that were stable in r²SCAN or might become so, with any other spin that lay lowest in PBEsol but that neither of the two could hold, and the hybrid hasn't tested any other charge. The valence-band top is the perfect cell's highest level, moved by r²SCAN's step from its k-point to the true top, and the gap of 3.2 eV is HSE06's by our DFT code. These values leave out spin–orbit coupling, which hardly changes the ground state's gap.", "Where Hf has a partly filled d or f shell, its levels are less sure, since its structures and spins come from semilocal functionals, and a hybrid too can misplace such a shell.", "Each charge's spin was chosen at a k-point that splits degenerate levels, and in PBEsol unless another came close there, so a higher one may be the true one. Only its likeliest places were calculated, so a lower one may have been missed. Only the nearest neighbours are listed, so longer bonds may be left out.", "The remaining notes are on the crystal's structure and ground state.", "The gap in r²SCAN is typically 20 to 30% too narrow, by our tests."], "caution": "Some of these results are doubtful; see the notes after them.", "values": {"host_band_gap_eV": 3.17, "stable_charges": [4, 3, 2, 1, 0], "transition_levels": [{"charges": "+4/+3", "above_valence_band_eV": 1.82, "below_conduction_band_eV": 1.35}, {"charges": "+3/+2", "above_valence_band_eV": 2.18, "below_conduction_band_eV": 0.99}, {"charges": "+2/+1", "above_valence_band_eV": 2.74, "below_conduction_band_eV": 0.42}, {"charges": "+1/0", "above_valence_band_eV": 2.95, "below_conduction_band_eV": 0.22}]}, "structure": {"cell": {"a": 8.689, "b": 8.705, "c": 8.704, "alpha": 109.6, "beta": 109.45, "gamma": 109.24}, "sites": [["Hf", "1a", 0, 0, 0], ["Hf", "1a", 0.0036, 0.509, 0.5024], ["Hf", "1a", 0.0485, 0.2622, 0.7332], ["Hf", "1a", 0.2193, 0.4714, 0.1884], ["Hf", "1a", 0.2426, 0.21, 0.4716], ["Hf", "1a", 0.2614, 0.7278, 0.9696], ["Hf", "1a", 0.2842, 0.9717, 0.7633], ["Hf", "1a", 0.4716, 0.1842, 0.2251], ["Hf", "1a", 0.4976, 0.427, 0.9391], ["Hf", "1a", 0.5028, 0.9376, 0.4332], ["Hf", "1a", 0.5329, 0.755, 0.7152], ["Hf", "1a", 0.7135, 0.4679, 0.6879], ["Hf", "1a", 0.7543, 0.712, 0.4826], ["Hf", "1a", 0.7638, 0.2411, 0.983], ["Hf", "1a", 0.7929, 0.9817, 0.2628], ["Hf", "1a", 0.966, 0.6921, 0.2267], ["O", "1a", 0.2181, 0.737, 0.2147], ["O", "1a", 0.2675, 0.2728, 0.2509], ["O", "1a", 0.4764, 0.4942, 0.7071], ["O", "1a", 0.5198, 0.995, 0.7045], ["O", "1a", 0.7063, 0.6915, 0.2039], ["O", "1a", 0.7351, 0.9845, 0.0087], ["O", "1a", 0.7841, 0.9939, 0.5165], ["O", "1a", 0.9798, 0.4867, 0.7519], ["N", "1a", 0.0088, 0.2545, 0.4631], ["N", "1a", 0.023, 0.7732, 0.5079], ["N", "1a", 0.0232, 0.9498, 0.2317], ["N", "1a", 0.2067, 0.9504, 0.9643], ["N", "1a", 0.2442, 0.1803, 0.7019], ["N", "1a", 0.2885, 0.71, 0.7361], ["N", "1a", 0.2988, 0.4987, 0.9874], ["N", "1a", 0.4777, 0.6789, 0.4401], ["N", "1a", 0.4879, 0.1847, 0.4888], ["N", "1a", 0.5248, 0.9567, 0.2013], ["N", "1a", 0.5279, 0.2348, 0.0209], ["N", "1a", 0.7202, 0.4496, 0.4306], ["N", "1a", 0.7634, 0.4649, 0.9413], ["N", "1a", 0.7921, 0.7531, 0.7483], ["N", "1a", 0.9758, 0.2032, 0.9232], ["N", "1a", 0.9959, 0.4529, 0.2464]], "relaxed_in": "r²SCAN", "starting_structure": "a calculated one from the Materials Project"}, "ground_state": {"method": "r²SCAN", "program": "our DFT code", "energy_above_hull_meV_per_atom": 0, "magnetic_order": "none"}, "notes_on_the_results": {"notes": ["As the Fermi level rises through the gap, the defect's charge goes from +4 to +3, then +2, then +1, then 0. (+4/+3) lies 1.82 eV above the valence-band top and 1.35 eV below the conduction-band bottom. (+3/+2) lies 2.18 eV above the valence-band top and 0.99 eV below the conduction-band bottom. (+2/+1) lies 2.74 eV above the valence-band top and 0.42 eV below the conduction-band bottom. (+1/0) lies 2.95 eV above the valence-band top and 0.22 eV below the conduction-band bottom. No negative state was found to be stable in the gap (though the crossing (0/−2) lies only 0.01 eV inside the conduction band).", "Counting from the valence-band top, the study from r²SCAN's energies, in the same gap, has (+4/+3) at 1.76 eV; (+3/+2) at 2.11 eV; (+2/+1) at 2.69 eV; (+1/0) at 2.88 eV; (0/−2) at 3.12 eV.", "At a charge of +4, it has 4 N at 2.06 to 2.29 Å and 2 O at 2.08 to 2.20 Å. At a charge of +3, with one unpaired electron and 73% of the atoms' spin on two Hf, it has 4 N at 2.08 to 2.34 Å and 2 O at 2.10 to 2.24 Å, and one Hf atom has moved 0.7 Å away from it. At a charge of +2, it has 4 N at 2.08 to 2.38 Å and 2 O at 2.11 to 2.28 Å, and one Hf atom has moved 0.7 Å away from it. At a charge of +1, with one unpaired electron and 69% of the atoms' spin on two Hf, it has 2 O at 2.13 to 2.31 Å and 4 N at 2.13 to 2.35 Å. At a charge of 0, with two unpaired electrons and 55% of the atoms' spin on two Hf, it has 2 O at 2.17 to 2.32 Å and 4 N at 2.19 to 2.32 Å.", "In r²SCAN another spin lay about as low at a charge of 0. The hybrid may not have been run with that spin, so such a charge may be more stable than it seems here.", "The charge +1 is stable by only 0.10 eV, which is within this method's error, so it may not be stable at all. HSE06 often makes so wide a gap too narrow, by a few tenths of an eV or, in the widest, by over 2 eV, so levels may lie further from one edge or both than is given, and one just inside the true gap may be missed.", "Another form of this crystal is 2 meV per atom lower, so this one may be unstable to a distortion that this supercell can't hold."], "on_the_method": {"known_error": "This sort of defect wasn't checked systematically, but donors' levels deeper than 0.1 eV were 0.3 eV from measured ones on average, and anion vacancies' 0.5 eV."}}, "run_times": {"this_property": ["Our DFT code, r²SCAN single point (40 atoms, 3×3×3 k-mesh): 23 s on 16 vCPUs (AMD EPYC).", "Our DFT code, HSE06 single point with band energies (40 atoms, 3×3×3 k-mesh, bands at 1 k-point): 13 min on 32 vCPUs (Intel Xeon).", "Our DFT code, r²SCAN single point with band energies (40 atoms, 48 k-points, bands at 4 k-points): 51 s on 16 vCPUs (AMD EPYC).", "Our DFT code, r²SCAN DFPT Γ-point phonons, permittivity and Born charges with their ground state (40 atoms, 3×3×3 k-mesh, further k-points of its own for the field's response): 11 min on 16 vCPUs (AMD EPYC).", "pydefect, finite-size charge corrections, 24 runs: 2 to 3 s each on 4 vCPUs, summing to 59 s.", "Its runs, timed or not, include those on the perfect crystal, and the semilocal search for the defect's structures."]}}